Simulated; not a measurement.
{"formula": "Y4IrTe", "space_group": "Pnma", "property": "magnetic ground state among collinear orders", "method": {"name": "r²SCAN", "program": "dft", "known_error": "On metals with no moment on V to Ni or in an f shell in our tests, it told rightly whether a magnet has a net moment or is an antiferromagnet in 4 of 7, gave moments to 7 of 18 that have no magnetic order, and made weak magnets' moments several times too large. Its competing phases and elements may have used any of our builds. Put on one zero, their energies agreed within 0.13 meV per atom in nine of ten, but about one magnetic run in fifty ended in another state."}, "notes": ["The moments are spins alone, and a site's is that within a sphere whose radius is about 0.4 of its atom's shortest bond.", "A label such as Y1 counts that element's sites, in the structure's order.", "The values with spin–orbit coupling rest on a further run, with no atom moved and the spins started along c. All the others leave it out.", "The polarisation is averaged over about 0.1 eV."], "caution": "Some of these results are doubtful; see the notes after them.", "structure": {"cell": {"a": 8.109, "b": 4.051, "c": 19.483}, "sites": [["Y", "4c", 0.0006, 0.25, 0.0677], ["Y", "4c", 0.3541, 0.25, 0.1453], ["Y", "4c", 0.3621, 0.25, 0.9515], ["Y", "4c", 0.4612, 0.25, 0.715], ["Ir", "4c", 0.2433, 0.25, 0.5473], ["Te", "4c", 0.2373, 0.25, 0.3091]], "relaxed_in": "r²SCAN", "starting_structure": "a calculated one from the Alexandria database"}, "values": {"magnetic_order": "ferromagnetic", "kind_of_order_is_decided_in_this_method": false, "net_moment_μB_per_formula_unit": 0.43, "magnetisation_T": 0.031, "site_moments_μB": {"Y1": 0.04, "Y4": 0.05}, "spin_polarisation_at_fermi_level_percent": 0, "with_spin_orbit": {"net_spin_moment_μB_per_formula_unit": 0.35}, "without_it_on_the_same_k_points": {"net_spin_moment_μB_per_formula_unit": 0.29}, "list_of_orders": [{"order": "parallel spins", "energy_meV_per_magnetic_atom": 0}, {"order": "no moments", "energy_meV_per_magnetic_atom": 2.5}]}, "ground_state": {"method": "r²SCAN", "program": "dft", "energy_above_hull_meV_per_atom": 21}, "notes_on_the_results": {"notes": ["By their coarse meshes of k-points, the list's energies can be several meV off.", "The magnetic order is undecided, since the lowest states are too close to rank with confidence. One of them has no moments, and the values are for another. The pairs that Te bridges at over 140° are Y–Te–Y at 6.00 Å (140°). DFT often gives a metal weak moments that the real one lacks, so this one's may not be real.", "No state is clearly lower than this one, of those found from eight collinear starts. The list's distances and energies, per magnetic atom, are from rougher runs with fewer k-points, on the structure relaxed from parallel spins. With the two compared states relaxed and with the full k-points, the best other state lies 1.6 meV per magnetic atom higher. Most of the moment lies outside the spheres of the atoms that count as magnetic, so these energies aren't couplings between those atoms' spins. One rougher run, whose opposed spins are slight within the atomic spheres, ended 1.4 meV per magnetic atom below parallel spins, and isn't counted among the other states. The atoms that count as magnetic here are half of the Y.", "Its states at the Fermi level have no value with spin–orbit coupling, since the ground state and the further runs with it and without it don't all have the same net moment, which may or may not be the coupling's doing."]}}